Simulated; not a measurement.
{"formula": "Ca2HfIr4Ge3", "space_group": "P-4m2", "property": "optical response and colour of a metal", "method": {"name": "r²SCAN", "program": "dft", "known_error": "In our tests on 21 metals, its reflectance near 633 nm missed the measured one by 4 percentage points in the median, but by 19 to 28 in copper, TiN and AuAl₂, and in an earlier test by 38 in VN."}, "notes": ["The spectrum is that of independent particles, without local fields or spin–orbit coupling. The free electrons' damping isn't calculated, but taken as 0.1 eV. The transitions between bands are smeared by 0.1 eV, and their lifetimes, which would smooth peaks and dips, are left out.", "A reflectance is a flat surface's at normal incidence, and the colour is that of its mirror reflection in daylight. They and ε are means over polarisations. The film is free-standing and has that mean ε, and the sunlight is AM1.5G. The sphere is far smaller than the wavelength, and a value for a range is a mean over photon energy. The dip is the lowest clear local minimum from 390 to 750 nm, and its place is only rough.", "The lowest plasmon is taken as the first energy at which ε₁ rises through zero with an ε₂ under 2, or under 5 if that zero is sharp. The strongest peak of energy loss can lie far higher. Over 8 eV ε₁ often grazes zero, so the plasmon can be many eV wide, and another zero could have counted. Its energy hasn't been tested against measurement."], "values": {"unscreened_plasma_energy_of_free_electrons_eV": 3.06, "least_unscreened_plasma_energy_over_polarisations_eV": 2.06, "polarisation_of_plasmon_and_onset": "across c", "lowest_plasmon_eV": 17.33, "interband_onset_eV": null, "reflectance_percent": {"450 nm": 45, "550 nm": 46, "633 nm": 50, "650 nm": 50}, "permittivity_at_633_nm": {"ε1": 2.6, "ε2": 17}, "dip_in_reflectance": {"wavelength_nm": 500, "reflectance_percent": 37}, "interband_ε2": {"0.5 eV": 46, "0.75 eV": 29, "1 eV": 19, "1.25 eV": 21, "1.5 eV": 20, "2 eV": 16, "3 eV": 13, "5 eV": 7.4}, "colour_CIELAB": {"L*": 73, "a*": 6, "b*": 2, "C*": 6}, "sunlight_absorbed_by_an_opaque_piece_percent": 51, "daylight_through_a_10_nm_film_percent": 32, "width_of_hyperbolic_range_eV": 0.0, "absorption_of_a_small_sphere_in_water_um2_per_um3": {"400 to 700 nm": 15, "700 to 1350 nm": 5.7}, "mean_interband_ε2_from_800_to_2500_nm": 24}, "structure": {"cell": {"a": 4.149, "c": 10.852}, "sites": [["Ca", "2g", 0, 0.5, 0.2686], ["Hf", "1a", 0, 0, 0], ["Ir", "1c", 0.5, 0.5, 0.5], ["Ir", "1d", 0, 0, 0.5], ["Ir", "2g", 0, 0.5, 0.855], ["Ge", "1b", 0.5, 0.5, 0], ["Ge", "2g", 0, 0.5, 0.6242]], "relaxed_in": "r²SCAN", "starting_structure": "a calculated one from the Alexandria database"}, "ground_state": {"method": "r²SCAN", "program": "dft", "energy_above_hull_meV_per_atom": 22, "magnetic_order": "none"}, "notes_on_the_results": {"notes": ["The free electrons' plasma energy is 3.06 eV (3.5 across c and 2.1 along c). The plasmon is given for light polarised across c, where the crystal conducts best. That polarisation's ε₁ first rises through zero at 0.99 eV, but with an ε₂ of 14 that is too damped to count as a plasmon. The lowest zero that is sharp, or has little loss, is the plasmon at 17.33 eV.", "Up to 8 eV, the mean ε₂ of the transitions between bands has a local peak of 14 at 2.8 eV. For light polarised across c, the ε₂ of the transitions between bands is already over 1 at 0.3 eV, the lowest energy that is looked at, so no onset is given. A clear window, in which it stays under 1 just above the plasmon, is looked for only where the plasmon lies under 5 eV.", "At 633 nm, by axis, ε is 6.2 + 17i across c and −4.7 + 18i along c. Depending on the polarisation, it reflects 46% across c and 57% along c, a contrast of 11 points.", "Between 0.5 and 5 eV, a small sphere of it in water absorbs with its most prominent peak at 2.36 eV, where its cross-section for each volume is 18 μm² per μm³ and ε is −0.70 + 10i for the polarisation that absorbs most. By 5 eV that cross-section has risen further, to 54. The sphere's plasmon needs ε₁ near −3.5 and a small ε₂.", "From 1.51 eV to 2.38 eV, ε₁ is negative for one polarisation and positive for another, and that is the widest of several such stretches. But to count as hyperbolic it has to be larger in size than ε₂ in both, and no such range is 0.05 eV wide. Within that stretch it comes nearest at 1.72 eV, where ε is 9.2 + 17i across c and −8.3 + 23i along c."]}, "run_times": {"this_property": ["r²SCAN single point with independent-particle optics (10 atoms, 324 k-points, 162-point k-mesh for the optics, 171 bands, k·p interpolation between the k-points): 2.1 min on 4 vCPUs (AMD EPYC)."]}}